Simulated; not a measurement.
{"series": "A molecule breaks one of a surface atom's bonds (the etchant: X₂; the proton's relay: none; the surface: Si(100)-(2×1), with one H on each dimer atom; the site: 1; the bond: to *Si (a back bond); the atom's end groups: X₂; the atom's bonds to the solid: 2; the earlier steps: 1 × HX)", "what_changes": "the halogen X", "about": "These values are gathered from the members' own records, and the series may have further members that aren't given here. A pair of members is compared in the methods that have both. The methods disagree on it if two put it in opposite orders, each by more than any stated margin, and it's otherwise too close to tell if one is within that margin. Signs are counted likewise. A percentage is null where the mean size is within the margin. Agreement between methods doesn't show that they're right.", "quantities": [{"quantity": "the adsorption energy, in eV", "methods_and_checks": ["Plane-wave PAW DFT on slabs in VASP 6.6.1, with no zero-point terms. A learned potential proposed the structures, r²SCAN+rVV10 converged them, and any other method is a single point on those. Where 17 saddles from the same search were set against experiments, mostly for small molecules on silicon and metals, r²SCAN+rVV10's energy from the gas was off by 0.38 eV on average (70% of their mean size), and too low in 16. Against seven measured activation energies of eliminations from silanes, halodisilanes and germanes in the gas, r²SCAN+rVV10 with zero-point terms was off by 0.18 eV on average (8%), and missed our mark on the changes between like reactions (0.28 eV off, or about 100% of their mean size). On those molecules ωB97M-V (7%) and CCSD(T) (5%) met our marks. The highest step of one atom's removal didn't predict the measured activation energies of eight whole etches of Si and SiO₂, and missed our mark. Three of those, all by halogens or their atoms, had a stage for which no path to a stable product was found, and the other five were off by 0.8 eV on average (about 80%). These checks, and any counts of repeated searches, are from calculations in our DFT code, another code. The quickest 26 of 28 steps that were searched afresh in both codes had the same sort of outcome, though in one a search found only a part of the path. Their r²SCAN+rVV10 barriers and other energies differed by a mean 0.018 eV (under 2%), and by at most 0.05 eV but for two reaction energies (0.13 and 0.28 eV), whose searches probably found different products. The other 2 weren't compared. RPBE has no dispersion term, so can put a state that dispersion binds, as it does a large adsorbed molecule, far too high. The methods' agreement is therefore also counted without it."], "members": [{"member": "Br", "note": "Its own record lists a doubt. A search for the etchant's first reaction there has a record of its own.", "r²SCAN+rVV10": -0.39, "HSE06-D3(BJ)": -0.46, "rev-vdW-DF2": -0.45, "RPBE": 0.12}, {"member": "I", "note": "Its own record lists a doubt. A search for the etchant's first reaction there has a record of its own.", "r²SCAN+rVV10": -0.53, "HSE06-D3(BJ)": -0.7, "rev-vdW-DF2": -0.61, "RPBE": 0.14}], "agreement": {"margin": 0.03, "all methods but RPBE": {"on_each_member's_sign": {"agree": 2, "disagree": 0}, "on_each_pair's_order": {"agree": 1, "disagree": 0}}, "all methods": {"on_each_member's_sign": {"agree": 0, "disagree": 2}, "on_each_pair's_order": {"agree": 0, "disagree": 0, "too_close_to_tell": 1}}, "HSE06-D3(BJ) against r²SCAN+rVV10": {"on_each_member's_sign": {"agree": 2, "disagree": 0}, "on_each_pair's_order": {"agree": 1, "disagree": 0}, "mean_difference": -0.12, "mean_absolute_difference_as_percent_of_the_mean_size": 26.1, "mean_absolute_difference_in_changes_between_members_as_percent_of_their_mean_size": 71.4}, "rev-vdW-DF2 against r²SCAN+rVV10": {"on_each_member's_sign": {"agree": 2, "disagree": 0}, "on_each_pair's_order": {"agree": 1, "disagree": 0}, "mean_difference": -0.07, "mean_absolute_difference_as_percent_of_the_mean_size": 15.2, "mean_absolute_difference_in_changes_between_members_as_percent_of_their_mean_size": 14.3}, "RPBE against r²SCAN+rVV10": {"on_each_member's_sign": {"agree": 0, "disagree": 2}, "on_each_pair's_order": {"agree": 0, "disagree": 0, "too_close_to_tell": 1}, "mean_difference": 0.59, "mean_absolute_difference_as_percent_of_the_mean_size": 128.3, "mean_absolute_difference_in_changes_between_members_as_percent_of_their_mean_size": 114.3}}}, {"quantity": "the reaction energy, in eV", "methods_and_checks": ["Plane-wave PAW DFT on slabs in VASP 6.6.1, with no zero-point terms. A learned potential proposed the structures, r²SCAN+rVV10 converged them, and any other method is a single point on those. Where 17 saddles from the same search were set against experiments, mostly for small molecules on silicon and metals, r²SCAN+rVV10's energy from the gas was off by 0.38 eV on average (70% of their mean size), and too low in 16. Against seven measured activation energies of eliminations from silanes, halodisilanes and germanes in the gas, r²SCAN+rVV10 with zero-point terms was off by 0.18 eV on average (8%), and missed our mark on the changes between like reactions (0.28 eV off, or about 100% of their mean size). On those molecules ωB97M-V (7%) and CCSD(T) (5%) met our marks. The highest step of one atom's removal didn't predict the measured activation energies of eight whole etches of Si and SiO₂, and missed our mark. Three of those, all by halogens or their atoms, had a stage for which no path to a stable product was found, and the other five were off by 0.8 eV on average (about 80%). These checks, and any counts of repeated searches, are from calculations in our DFT code, another code. The quickest 26 of 28 steps that were searched afresh in both codes had the same sort of outcome, though in one a search found only a part of the path. Their r²SCAN+rVV10 barriers and other energies differed by a mean 0.018 eV (under 2%), and by at most 0.05 eV but for two reaction energies (0.13 and 0.28 eV), whose searches probably found different products. The other 2 weren't compared. RPBE has no dispersion term, so can put a state that dispersion binds, as it does a large adsorbed molecule, far too high. The methods' agreement is therefore also counted without it."], "members": [{"member": "Br", "note": "Its own record lists a doubt. A search for the etchant's first reaction there has a record of its own. It's to the lowest product found. The first search's product gives -1.12 eV in r²SCAN+rVV10. In the lowest product one of the etchant's atoms bridges two others.", "r²SCAN+rVV10": -1.39, "HSE06-D3(BJ)": -1.47, "rev-vdW-DF2": -1.32, "RPBE": -0.35}, {"member": "I", "note": "Its own record lists a doubt. A search for the etchant's first reaction there has a record of its own.", "r²SCAN+rVV10": 0.18, "HSE06-D3(BJ)": -0.01, "rev-vdW-DF2": 0.03, "RPBE": 0.93}], "agreement": {"margin": 0.03, "all methods but RPBE": {"on_each_member's_sign": {"agree": 1, "disagree": 0, "too_close_to_tell": 1}, "on_each_pair's_order": {"agree": 1, "disagree": 0}}, "all methods": {"on_each_member's_sign": {"agree": 1, "disagree": 0, "too_close_to_tell": 1}, "on_each_pair's_order": {"agree": 1, "disagree": 0}}, "HSE06-D3(BJ) against r²SCAN+rVV10": {"on_each_member's_sign": {"agree": 1, "disagree": 0, "too_close_to_tell": 1}, "on_each_pair's_order": {"agree": 1, "disagree": 0}, "mean_difference": -0.135, "mean_absolute_difference_as_percent_of_the_mean_size": 17.2, "mean_absolute_difference_in_changes_between_members_as_percent_of_their_mean_size": 7.0}, "rev-vdW-DF2 against r²SCAN+rVV10": {"on_each_member's_sign": {"agree": 1, "disagree": 0, "too_close_to_tell": 1}, "on_each_pair's_order": {"agree": 1, "disagree": 0}, "mean_difference": -0.04, "mean_absolute_difference_as_percent_of_the_mean_size": 14.0, "mean_absolute_difference_in_changes_between_members_as_percent_of_their_mean_size": 14.0}, "RPBE against r²SCAN+rVV10": {"on_each_member's_sign": {"agree": 2, "disagree": 0}, "on_each_pair's_order": {"agree": 1, "disagree": 0}, "mean_difference": 0.895, "mean_absolute_difference_as_percent_of_the_mean_size": 114.0, "mean_absolute_difference_in_changes_between_members_as_percent_of_their_mean_size": 18.5}}}]}